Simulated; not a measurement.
{"property": "hyperfine couplings of a paramagnetic defect, as ESR and ENDOR would see them", "host": "wurtzite ZnO", "formula": "ZnO", "defect": "N on a site of O next to an interstitial H", "symbol": "N_O–H_i", "charge": 1, "spin_S": "1/2", "method": "Every coupling is calculated by DFT, and not measured, in the plane-wave PAW program VASP 6.6.1 (a patched build), with the tensors as in Szász, Hornos, Marsman and Gali (Phys. Rev. B 88, 075202). Each is under its method's name: the screened hybrid HSE06; DD-PBE0, an unscreened hybrid with a share of 1/ε∞ = 0.229 of exact exchange (with ε∞ from r²SCAN in our DFT code); the meta-GGA r²SCAN; or the GGA PBEsol. With less exact exchange a trapped carrier tends to spread further. The cell has 140 sites, on r²SCAN's lattice from our DFT code, with the Γ point alone, a cutoff of 400 eV and the PAW files H, N, O and Zn_GW. The starting structure and the spin came from an earlier search over sites, shapes and spins, in r²SCAN and HSE06 in our DFT code. HSE06 relaxed it at that spin, aiming at forces under 0.05 eV/Å. Each method was then made self-consistent at that one structure and spin, from HSE06's orbitals. To show the one k-point's error, which is probably smaller in the hybrids, PBEsol was also run on a 2×2×2 Monkhorst–Pack mesh. The contact term includes VASP's perturbative term for the core's polarisation at N and O, which VASP finds with a GGA's potential in every method. It leaves out the frozen core's polarisation at Zn. The calculation is scalar-relativistic, with no spin–orbit coupling, and so has no g shift and no orbital term. It has no vibrations either. Nuclear spins, moments and abundances are from EasySpin's table, after Stone (IAEA INDC(NDS)-0658 and 0650). For Zn the quadrupole moment is from Stone's later table (INDC(NDS)-0833).", "lab_check": "For nuclei other than transition-metal guests' own, the method passed its check against 73 measured couplings of 45 centres: HSE06's median error in a coupling's size was 7%, with 65 within 30%. DD-PBE0's was 7%, r²SCAN's 10% and PBEsol's 19%. HSE06's median error in 16 measured quadrupole couplings' sizes was 8%, and 58 of 71 centres had the point group of their source's model. Signs weren't checked, and many of the measured values were read from abstracts or from others' tables. Another 8 measured centres have no finished calculation.", "known_error": "In tests in HSE06 on a few centres, the largest coupling of the atom with the most spin changed by up to 7% in a cell twice as large (5 centres, in SiC, AlN, Si₃N₄ and HfO₂), by up to 3% with a higher cutoff and finer grids (9 centres), and by under 1% when relaxed further (10). In the first two of those tests, weaker couplings changed by up to 11% and 6%. All of those were at the Γ point. For five more centres in smaller cells of InGaZnO₄, In₂O₃ and ZnO, three of them at a mean-value point, the higher cutoff and finer grids changed none by over 4%. In narrower gaps the spin reaches further, and the errors are larger: for Se⁺ in Si, in PBEsol, 512 sites on a mesh changed the nearest Si's coupling by about 20%, and a weaker one by over a factor of two. Each PAW file was tested on a few small radicals or free ions, against all-electron X2C in PySCF in the same functional, with the coupling's operator by our own code. Each isotope below has VASP's error in a for the worst test with s-like spin, and for the worst with pure p or d spin, whose a comes from polarisation alone, where there was such a test. Those errors are percentages of the all-electron HSE06 value, and a positive one lies on the side away from zero. With p or d spin, much of r²SCAN's and PBEsol's difference from HSE06 in a is this error in the core's treatment, so b and the atoms' spins compare the functionals more fairly. The field gradients weren't tested in that way. Quadrupole couplings of B, Zn, Ga, Ge and In may be somewhat off. Searching 61 defects again, with three times the random moves, found a lower state at 7 of their 183 stable charges (4%).", "definitions": "Couplings are for H = S·A·I, with the state's whole spin S, and include the sign of the isotope's magnetic moment. The isotropic part a is the contact term. The axial part b is half of the dipolar principal value of largest size, so an axial tensor has a + 2b along its axis and a − b across it. At g = 2, 28.0 MHz splits a line by 1 mT. Vzz is the electric field gradient's principal value of largest size, and η is |Vxx − Vyy|/|Vzz|. In the methods other than HSE06, b and Vzz are from the principal values whose axes lie nearest to HSE06's. An atom's spin is the net spin, in electrons, of all the space that is nearer to it than to any other atom, so a vacancy's is shared among its neighbours. The parts by angular momentum are those within its PAW sphere, which misses much of a diffuse orbital and can take in some of a neighbour's. Places are in Å from the defect's middle. They and the axes are in the Cartesian frame of the primitive cell below. A small v is a vacancy.", "structure_in_HSE06": {"in_words": "One N lies on a 4-fold site of O, with 1 H at 1.03 Å and 3 Zn at 1.98 to 2.30 Å. One H lies between the sites, with 1 N at 1.03 Å, 2 Zn at 2.09 to 2.17 Å and 1 O at 2.25 Å. Those two atoms are 1.03 Å apart.", "atoms_as_element_x_y_z_spin": ["N 0.28 -0.16 0.40 0.72", "H -0.28 0.16 -0.40 0.05", "Zn 0.24 -2.07 0.95 0.01", "Zn 1.90 0.83 0.97 0.01", "Zn 0.34 -0.20 -2.36 0.00", "Zn -1.61 0.93 1.14 0.04", "O -1.32 0.77 -2.30 0.00"]}, "spin_on_all_atoms_by_element": {"HSE06": {"H": 0.05, "N": 0.72, "O": 0.16, "Zn": 0.06}, "DD-PBE0": {"H": 0.05, "N": 0.71, "O": 0.17, "Zn": 0.07}, "r²SCAN": {"H": 0.04, "N": 0.62, "O": 0.24, "Zn": 0.1}, "PBEsol": {"H": 0.03, "N": 0.43, "O": 0.38, "Zn": 0.15}, "PBEsol on the mesh": {"H": 0.03, "N": 0.46, "O": 0.36, "Zn": 0.15}}, "isotopes": {"¹⁴N": {"I": "1", "γ/2π_MHz/T": 3.078, "Q_barn": 0.02044, "natural_abundance_percent": 99.632, "tests_on_radicals": {"with s-like spin": {"all_electron_a_in_HSE06_MHz": 127, "VASP's_error_percent": {"HSE06": 2, "r²SCAN": 13, "PBEsol": 5}}, "with pure p spin": {"all_electron_a_in_HSE06_MHz": 26.2, "VASP's_error_percent": {"HSE06": 6, "r²SCAN": 67, "PBEsol": 22}}, "VASP's_error_in_b_in_HSE06_percent": 3}}, "¹H": {"I": "1/2", "γ/2π_MHz/T": 42.577, "natural_abundance_percent": 99.9885, "tests_on_radicals": {"with s-like spin": {"all_electron_a_in_HSE06_MHz": 1440, "VASP's_error_percent": {"HSE06": 0, "r²SCAN": 1, "PBEsol": 0}}}}, "⁶⁷Zn": {"I": "5/2", "γ/2π_MHz/T": 2.669, "Q_barn": 0.122, "natural_abundance_percent": 4.1, "tests_on_radicals": {"with s-like spin": {"all_electron_a_in_HSE06_MHz": 577, "VASP's_error_percent": {"HSE06": -2, "r²SCAN": -1, "PBEsol": 0}}, "VASP's_error_in_b_in_HSE06_percent": 3}}, "¹⁷O": {"I": "5/2", "γ/2π_MHz/T": -5.774, "Q_barn": -0.0256, "natural_abundance_percent": 0.038, "tests_on_radicals": {"with s-like spin": {"all_electron_a_in_HSE06_MHz": -275, "VASP's_error_percent": {"HSE06": 3, "r²SCAN": 15, "PBEsol": 6}}, "with pure p spin": {"all_electron_a_in_HSE06_MHz": -58.8, "VASP's_error_percent": {"HSE06": 5, "r²SCAN": 69, "PBEsol": 19}}, "VASP's_error_in_b_in_HSE06_percent": 2}}}, "about_the_shells": "No symmetry was imposed on the runs. The approximate point group has those of the crystal's operations that keep the nearby atoms within 0.07 Å (0.2 Å in a flexible network, if its bonds match), and the main spins and their couplings within 15%, in HSE06 or on a mesh if one was run. Spins and tensors are averaged over it, since the supercell and its k-point often have less symmetry than the defect. Where they split like nuclei by more than that, the group found is too low. A shell is the nuclei of one element that lie about as far from the defect's middle and whose principal values match within about 5% of the largest, by symmetry or by chance. Its values are their mean, and its place, neighbours and axis are those of one of them. Only the defect's own atoms, those with the most spin and the most strongly coupled are given, and none that lies nearly as close to the defect's image in the next cell. The values are for one frozen structure, whose spin can be gathered on fewer atoms than ESR finds. A real centre that hops or tunnels between like distortions shows their average, and one on another of the host's sites may differ.", "approximate_point_group": "Cs", "shells": [{"nucleus": "¹⁴N", "count": 1, "role": "the defect's own and the one with the most spin in HSE06", "place_Å": "0.28 -0.16 0.40", "neighbours": "1 H at 1.03 Å and 3 Zn at 1.98 to 2.30 Å", "spin_on_each_atom": {"HSE06": 0.723, "DD-PBE0": 0.715, "r²SCAN": 0.622, "PBEsol": 0.433, "PBEsol on the mesh": 0.463}, "spin_in_its_sphere_in_HSE06": {"s": 0.019, "p": 0.499}, "isotropic_a_MHz": {"HSE06": 26.8, "DD-PBE0": 25.9, "r²SCAN": 46.5, "PBEsol": 13.9, "PBEsol on the mesh": 14.6}, "core's_part_of_a_in_HSE06_MHz": -36.4, "axial_b_MHz": {"HSE06": 36.2, "DD-PBE0": 35.9, "r²SCAN": 32.0, "PBEsol": 21.5, "PBEsol on the mesh": 22.9}, "principal_values_in_HSE06_MHz": [99.2, -9.98, -8.81], "axis_of_b_in_HSE06": "0.66 -0.38 -0.65", "quadrupole_coupling_eQVzz/h_MHz": {"HSE06": 4.78, "DD-PBE0": 4.73, "r²SCAN": 3.85, "PBEsol": 2.42, "PBEsol on the mesh": 2.64}, "η_in_HSE06": 0.97}, {"nucleus": "¹H", "count": 1, "role": "the defect's own", "place_Å": "-0.28 0.16 -0.40", "from_the_nearest_atom_with_the_most_spin_Å": 1.03, "neighbours": "1 N at 1.03 Å", "spin_on_each_atom": {"HSE06": 0.051, "DD-PBE0": 0.05, "r²SCAN": 0.038, "PBEsol": 0.031, "PBEsol on the mesh": 0.033}, "spin_in_its_sphere_in_HSE06": {"s": -0.011, "p": 0.008}, "isotropic_a_MHz": {"HSE06": -47.1, "DD-PBE0": -46.0, "r²SCAN": -41.8, "PBEsol": -23.8, "PBEsol on the mesh": -25.5}, "axial_b_MHz": {"HSE06": 24.6, "DD-PBE0": 24.4, "r²SCAN": 21.8, "PBEsol": 15.1, "PBEsol on the mesh": 16.1}, "principal_values_in_HSE06_MHz": [-92.5, -50.8, 2.1]}, {"nucleus": "⁶⁷Zn", "count": 1, "place_Å": "-1.61 0.93 1.14", "from_the_nearest_atom_with_the_most_spin_Å": 2.3, "neighbours": "3 O at 1.89 to 1.91 Å, 1 H at 2.17 Å and 1 N at 2.30 Å", "spin_on_each_atom": {"HSE06": 0.037, "DD-PBE0": 0.038, "r²SCAN": 0.037, "PBEsol": 0.036, "PBEsol on the mesh": 0.039}, "spin_in_its_sphere_in_HSE06": {"s": -0.008, "p": 0.012, "d": 0.029}, "isotropic_a_MHz": {"HSE06": -38.5, "DD-PBE0": -38.8, "r²SCAN": -41.4, "PBEsol": -20.4, "PBEsol on the mesh": -21.9}, "axial_b_MHz": {"HSE06": 6.32, "DD-PBE0": 6.38, "r²SCAN": 6.18, "PBEsol": 5.16, "PBEsol on the mesh": 5.55}, "principal_values_in_HSE06_MHz": [-45.5, -44.0, -25.8], "axis_of_b_in_HSE06": "0.82 -0.47 -0.32", "quadrupole_coupling_eQVzz/h_MHz": {"HSE06": 45.1, "DD-PBE0": 45.1, "r²SCAN": 42.8, "PBEsol": 38.1, "PBEsol on the mesh": 38.9}, "η_in_HSE06": 0.05}, {"nucleus": "⁶⁷Zn", "count": 2, "place_Å": "0.24 -2.07 0.95", "from_the_nearest_atom_with_the_most_spin_Å": 1.98, "neighbours": "3 O at 1.96 to 1.98 Å and 1 N at 1.98 Å", "spin_on_each_atom": {"HSE06": 0.01, "DD-PBE0": 0.011, "r²SCAN": 0.016, "PBEsol": 0.02, "PBEsol on the mesh": 0.021}, "spin_in_its_sphere_in_HSE06": {"s": -0.005, "p": -0.005, "d": 0.019}, "isotropic_a_MHz": {"HSE06": -21.5, "DD-PBE0": -21.3, "r²SCAN": -22.8, "PBEsol": -16.3, "PBEsol on the mesh": -17.0}, "axial_b_MHz": {"HSE06": -2.09, "DD-PBE0": -2.17, "r²SCAN": -2.8, "PBEsol": -2.77, "PBEsol on the mesh": -2.87}, "principal_values_in_HSE06_MHz": [-25.7, -19.6, -19.3], "axis_of_b_in_HSE06": "0.66 0.40 0.64", "quadrupole_coupling_eQVzz/h_MHz": {"HSE06": 4.0, "DD-PBE0": 4.06, "r²SCAN": 4.89, "PBEsol": 5.7, "PBEsol on the mesh": 5.5}, "η_in_HSE06": 0.65}, {"nucleus": "¹⁷O", "count": 1, "place_Å": "-1.34 0.78 3.01", "from_the_nearest_atom_with_the_most_spin_Å": 3.21, "neighbours": "4 Zn at 1.89 to 2.00 Å", "spin_on_each_atom": {"HSE06": 0.042, "DD-PBE0": 0.043, "r²SCAN": 0.048, "PBEsol": 0.048, "PBEsol on the mesh": 0.049}, "spin_in_its_sphere_in_HSE06": {"s": 0.001, "p": 0.039}, "isotropic_a_MHz": {"HSE06": -6.09, "DD-PBE0": -5.72, "r²SCAN": -6.9, "PBEsol": -3.07, "PBEsol on the mesh": -2.86}, "core's_part_of_a_in_HSE06_MHz": 6.52, "axial_b_MHz": {"HSE06": -7.67, "DD-PBE0": -7.8, "r²SCAN": -8.59, "PBEsol": -8.06, "PBEsol on the mesh": -8.18}, "principal_values_in_HSE06_MHz": [-21.4, 1.6, 1.56], "axis_of_b_in_HSE06": "-0.50 0.29 0.82", "quadrupole_coupling_eQVzz/h_MHz": {"HSE06": -0.78, "DD-PBE0": -0.77, "r²SCAN": -0.64, "PBEsol": -0.48, "PBEsol on the mesh": -0.49}, "η_in_HSE06": 0.74}, {"nucleus": "¹⁷O", "count": 2, "place_Å": "1.87 -2.95 0.32", "from_the_nearest_atom_with_the_most_spin_Å": 3.22, "neighbours": "4 Zn at 1.96 to 1.98 Å", "spin_on_each_atom": {"HSE06": 0.02, "DD-PBE0": 0.021, "r²SCAN": 0.031, "PBEsol": 0.036, "PBEsol on the mesh": 0.037}, "spin_in_its_sphere_in_HSE06": {"s": 0.001, "p": 0.018}, "isotropic_a_MHz": {"HSE06": -4.34, "DD-PBE0": -4.22, "r²SCAN": -5.66, "PBEsol": -3.12, "PBEsol on the mesh": -3.25}, "core's_part_of_a_in_HSE06_MHz": 3.06, "axial_b_MHz": {"HSE06": -3.75, "DD-PBE0": -3.88, "r²SCAN": -5.49, "PBEsol": -6.13, "PBEsol on the mesh": -5.95}, "principal_values_in_HSE06_MHz": [-11.8, -0.6, -0.57], "axis_of_b_in_HSE06": "-0.67 0.74 0.07", "quadrupole_coupling_eQVzz/h_MHz": {"HSE06": -0.43, "DD-PBE0": -0.44, "r²SCAN": -0.59, "PBEsol": -0.64, "PBEsol on the mesh": -0.61}, "η_in_HSE06": 0.02}, {"nucleus": "¹⁷O", "count": 2, "place_Å": "-2.95 -0.16 0.32", "from_the_nearest_atom_with_the_most_spin_Å": 3.23, "neighbours": "4 Zn at 1.91 to 2.00 Å", "spin_on_each_atom": {"HSE06": 0.022, "DD-PBE0": 0.022, "r²SCAN": 0.027, "PBEsol": 0.029, "PBEsol on the mesh": 0.029}, "spin_in_its_sphere_in_HSE06": {"p": 0.02}, "isotropic_a_MHz": {"HSE06": -2.65, "DD-PBE0": -2.46, "r²SCAN": -3.38, "PBEsol": -1.31, "PBEsol on the mesh": -1.19}, "core's_part_of_a_in_HSE06_MHz": 3.38, "axial_b_MHz": {"HSE06": -4.19, "DD-PBE0": -4.28, "r²SCAN": -5.01, "PBEsol": -5.05, "PBEsol on the mesh": -4.97}, "principal_values_in_HSE06_MHz": [-11.0, 1.6, 1.47], "axis_of_b_in_HSE06": "1.00 0.00 0.06", "quadrupole_coupling_eQVzz/h_MHz": {"HSE06": -0.91, "DD-PBE0": -0.9, "r²SCAN": -0.8, "PBEsol": -0.72, "PBEsol on the mesh": -0.74}, "η_in_HSE06": 0.48}, {"nucleus": "⁶⁷Zn", "count": 1, "place_Å": "0.34 -0.20 -2.36", "from_the_nearest_atom_with_the_most_spin_Å": 2.76, "neighbours": "3 O at 1.90 to 1.93 Å and 1 H at 2.09 Å", "spin_on_each_atom": {"HSE06": 0.004, "DD-PBE0": 0.005, "r²SCAN": 0.005, "PBEsol": 0.007, "PBEsol on the mesh": 0.007}, "spin_in_its_sphere_in_HSE06": {"s": -0.002, "d": 0.006}, "isotropic_a_MHz": {"HSE06": -8.52, "DD-PBE0": -8.47, "r²SCAN": -8.26, "PBEsol": -4.23, "PBEsol on the mesh": -4.35}, "axial_b_MHz": {"HSE06": 0.94, "DD-PBE0": 0.95, "r²SCAN": 0.9, "PBEsol": 0.58, "PBEsol on the mesh": 0.71}, "principal_values_in_HSE06_MHz": [-9.88, -9.04, -6.64], "axis_of_b_in_HSE06": "-0.04 0.02 1.00", "quadrupole_coupling_eQVzz/h_MHz": {"HSE06": 43.9, "DD-PBE0": 43.9, "r²SCAN": 42.7, "PBEsol": 40.7, "PBEsol on the mesh": 40.9}, "η_in_HSE06": 0.15}], "agreement_between_methods": {"about": "Each is against HSE06. The overlap is 1 − Σ|s − s′|/Σ(|s| + |s′|) over all atoms, and is 1 where their spins are the same. The counts and the mean are over the shells above that have a principal value of 5 MHz or more in HSE06, and the mean is of the changes' sizes, in the principal value whose axis lies nearest to that of HSE06's largest. DD-PBE0 has nearly HSE06's share of exact exchange in this host, so their agreement is little test.", "DD-PBE0": {"overlap_of_the_atoms'_spins": 0.99, "shells_with_the_same_sign_of_a": "8 of 8", "same_strongest_shell": true, "mean_change_in_the_largest_principal_value_percent": 1}, "r²SCAN": {"overlap_of_the_atoms'_spins": 0.89, "shells_with_the_same_sign_of_a": "8 of 8", "same_strongest_shell": true, "mean_change_in_the_largest_principal_value_percent": 14}, "PBEsol": {"overlap_of_the_atoms'_spins": 0.69, "shells_with_the_same_sign_of_a": "8 of 8", "same_strongest_shell": true, "mean_change_in_the_largest_principal_value_percent": 28}}, "host_crystal": {"space_group": "P6_3mc", "primitive_cell_Å": ["3.2354 0.0000 0.0000", "-1.6177 2.8020 0.0000", "0.0000 0.0000 5.2115"], "supercell_matrix": [[2, 4, -1], [1, -3, -1], [-4, -3, -1]], "nearest_image_Å": 12.4}, "run_times": ["a rough start in PBEsol or PBEsol+U, an HSE06 relaxation, and the couplings in HSE06 and then in the three other methods, and in PBEsol on a mesh, in VASP (141 atoms): 6,340 s on 32 vCPUs (AMD EPYC)."]}